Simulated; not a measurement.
{"formula": "FeGa5", "space_group": "I4/mcm", "property": "pair of antisites", "of": {"defect": "Fe and Ga on each other's sites", "charge": 0}, "method": {"name": "r²SCAN supercell, relaxed in a fixed cell", "program": "dft", "known_error": "It wasn't checked against measurement; in our tests larger cells changed it by up to 0.52 eV, and may change it by more where the two atoms aren't neighbours or leave their sites."}, "notes": ["Two nearby atoms of unlike elements, from among Fe and Ga, were exchanged in a ferromagnetic supercell of 60 atoms that repeats every 9.5 Å, and all atoms were relaxed in the fixed cell.", "An element's sites are numbered in the order in which the structure lists them.", "The remaining notes are on the crystal's structure and ground state.", "r²SCAN puts the magnetic metals Cr, Fe and Co too low in energy beside many of their compounds, so one that has been made can seem unstable, most of all where that element is among its competing phases.", "r²SCAN can give a metal moments that are too large, or that the real one lacks, and can choose the wrong order."], "structure": {"cell": {"a": 6.342, "c": 9.541}, "sites": [["Fe", "4a", 0, 0, 0.25], ["Ga", "4c", 0, 0, 0], ["Ga", "16l", 0.1523, 0.6523, 0.1458]], "relaxed_in": "r²SCAN", "starting_structure": "a guess, made by putting other elements into another crystal's structure, and relaxing or resizing it with learned potentials"}, "values": {"energy_to_exchange_two_nearby_atoms_eV": 0.58}, "ground_state": {"method": "r²SCAN", "program": "dft", "energy_above_hull_meV_per_atom": 57, "magnetic_order": "ferromagnetic"}, "notes_on_the_results": {"notes": ["The cheapest pair is Fe–Ga1 (2.39 Å), whose exchange takes 0.58 eV.", "The mean distance to the atoms that were nearest to each site goes from 2.56 to 2.69 Å with Ga on Fe's site (1 Fe and 9 Ga, which end at 2.40 to 2.81 Å) and from 2.39 to 2.40 Å with Fe on Ga1's site (1 Ga and 1 Fe).", "The exchanged atoms' moments: Fe +2.8 μB, against +1.8 on its own site. Each is counted in a sphere whose size follows the atom's shortest bond, so part of a change can come from that. It changes the crystal's net moment by +0.23 μB.", "A learned potential (PET-OMat) gave DFT its first guesses, and found no other low minimum by pushing the atoms around this pair, leaving aside any in which it goes back. Also relaxed: Fe–Ga2 (2.60 Å), 0.94 eV higher. That comparison is only on the relaxation's coarser k-points."]}, "run_times": {"this_property": ["The learned potential PET-OMat, relaxations of a supercell with an antisite pair (60 atoms, 2 defect positions): 39 s on 16 vCPUs (AMD EPYC).", "r²SCAN relaxation in a fixed cell, 3 runs (60 atoms, 3×3×3 k-mesh, spin-polarised): from 1.7 min (4 steps) to 4.6 min (6 steps) on 16 vCPUs, summing to 8.8 min.", "r²SCAN single point, 4 runs (spin-polarised): from 1.7 min (60 atoms, 3×3×3 k-mesh) to 5.3 min (60 atoms, 160 k-points) on 16 vCPUs (AMD EPYC), summing to 12 min.", "r²SCAN single point (12 atoms, 135 k-points, spin-polarised): 16 s on 4 vCPUs (AMD EPYC).", "Together these used 5.6 vCPU-hours.", "Its runs, timed or not, include those on the perfect crystal."]}}